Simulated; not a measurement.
{"material": "amorphous SiO₂/largely crystalline HfO₂ with an oxide layer of 50% La and 50% Sm", "family": "dipole layers between amorphous silica and largely crystalline hafnia", "design": {"dopant": "La", "codopant": "Sm", "share": 50}, "added_cations_1e14_per_cm2": {"La": 3.63, "Sm": 3.63}, "method": "Learned potentials made this structure. NEP89 quenched the two films, and PET-MAD relaxed them, and then, with every mass set to 25 u, melted the middle of the stack at 5000 K, held it at 3200 K for 4.5 ps, cooled it to 1400 K in 9 ps and then to 100 K, and relaxed it. r²SCAN in our DFT code at 500 eV (PAW, Γ point, dipole correction) then relaxed it for up to 12 steps, towards 0.12 eV/Å. Atoms tagged 0 stayed where the potentials put them, and those tagged 2 moved as one body. The undoped stacks' and crystalline oxides' values were calculated beforehand in our DFT code, with the same PAW files. A threshold shift is the vacuum step of a blank, which is the same stack with a layer of HfO₂, less this stack's. The learned potential is poor for open 4f shells, so it melted Y in place of Sm, and only the DFT relaxation tells the two apart. There Sm is trivalent, with its 4f electrons held in the core, so their levels are left out of the gap.", "check_against_measurements": "This method missed its check: for six elements, differences between mean shifts were 0.32 V off, where 0.25 was allowed and predicting no change gives 0.44. That supports a large change's direction, and not its size. The other quantities are unchecked. No measured shift was compared for Sm.", "limits": "There is no silicon channel, gate metal or fixed charge, and the layer was put at the interface by hand. The potentials have no explicit long-range electrostatics. PET-MAD's energies favour large dipoles more than r²SCAN's do, so it probably exaggerates differences between layers. The slab's free faces can set its gap. The melt's height is fixed by an assumed volume for each oxide, which the added thickness mostly repeats.", "note": "This is one small glass. Its step scatters from glass to glass by 0.6 to 1.2 V, depending on the layer, so only the mean of many is a prediction. A state's shares are as our DFT code divides it among the atoms, and another division would give other shares.", "caution": "Some of these results are doubtful; see the notes after them.", "zero_of_the_shifts": "The blank only adds HfO₂ to HfO₂, which should shift nothing, yet its vacuum step lies 0.26 ± 0.05 V from that of the stack with no layer, for an unknown cause. So the zero of these shifts is unsure by about that much, and those from the blank were mostly more negative than the measured ones.", "threshold_shift_of_all_cells_V": {"mean": -0.546, "standard_error": 0.072, "cells": 128, "mean_from_the_stack_with_no_layer": -0.282}, "r2SCAN": {"vacuum_step_hafnia_less_silica_eV": -1.469, "slab_gap_eV": 4.206, "highest_filled_state_shares": {"Si": 0.02, "O": 0.92, "Hf": 0.01, "La": 0.03, "Sm": 0.02}, "lowest_empty_state_shares": {"Si": 0.0, "O": 0.43, "Hf": 0.51, "La": 0.04, "Sm": 0.02}, "threshold_shift_V": -0.132, "largest_force_left_eV_per_angstrom": 0.091, "dopants": {"La": {"effective_coordination_number": 5.73, "oxygen_bond_angstrom": 2.448, "share_of_its_oxygens_on_Si": 0.38, "share_of_its_oxygens_on_Hf": 0.76}, "Sm": {"effective_coordination_number": 4.62, "oxygen_bond_angstrom": 2.298, "share_of_its_oxygens_on_Si": 0.44, "share_of_its_oxygens_on_Hf": 0.56}}, "Si_O_Si_bridges": 41, "oxygens_on_one_Si": 14, "O_O_bonds": 0}, "structure_from_the_learned_potentials": {"cell_angstrom": [10.5, 10.5, 29.0], "elements": "Si Si Si Si O Si O O O O O O O O Si O Si O O O O Si Si O Si O Si Si O Si O Si O O Si O O Si Si O Si O O O Si O Si O O O O O O O O Si O O O Si O O O O O O Si O O O Si O O O O Hf Hf Hf O O Hf O Hf O Hf O O Hf O O Hf Hf O O Hf Hf O O Hf Hf O O O O Hf O O Hf O Hf O O Hf O O O O O O O Hf O O O O Hf Hf O O O O O Hf Hf O O O O O O O O Hf Hf La O O O Sm O Sm O Sm O O La La Sm O O O O La O", "tags": "10110101010010101001100110010000001010010001110011011111001011010101111012222222211112211112212111111122111221212121221211121121221112221212222211111111111111111111", "positions_angstrom": [[7.008, 2.854, 10.911], [0.029, 0.477, 6.139], [9.377, 6.76, 13.73], [1.384, 0.967, 9.808], [0.359, 4.674, 5.5], [0.171, 3.411, 11.021], [9.82, 3.483, 7.522], [0.226, 2.059, 10.139], [0.684, 6.24, 7.71], [6.887, 3.582, 12.362], [0.181, 1.954, 5.488], [3.672, 9.9, 7.792], [0.145, 7.105, 10.16], [10.15, 7.222, 5.511], [4.651, 3.91, 9.405], [7.643, 7.976, 5.589], [10.377, 5.93, 9.085], [6.54, 6.491, 7.387], [8.519, 3.264, 5.219], [6.088, 10.342, 9.117], [9.056, 10.107, 13.06], [5.299, 6.483, 8.399], [2.772, 0.63, 7.19], [3.726, 4.313, 12.877], [7.159, 10.358, 10.334], [7.267, 3.893, 7.442], [9.726, 9.904, 8.66], [2.757, 4.609, 11.627], [4.418, 3.445, 7.891], [9.18, 8.419, 6.016], [9.658, 9.838, 5.34], [4.358, 3.107, 6.32], [4.987, 6.878, 5.308], [2.139, 1.494, 8.418], [0.954, 7.075, 11.585], [1.559, 10.446, 6.348], [5.018, 1.589, 13.772], [0.732, 6.16, 6.08], [6.57, 6.749, 5.799], [5.144, 7.947, 9.018], [3.713, 6.039, 5.971], [9.44, 8.628, 7.635], [3.912, 6.239, 7.575], [5.505, 2.842, 10.253], [4.66, 9.488, 9.061], [2.308, 6.166, 11.505], [8.556, 4.02, 8.396], [9.779, 0.637, 7.584], [9.464, 3.3, 12.047], [0.086, 6.301, 12.768], [2.232, 6.563, 5.578], [2.059, 0.861, 11.302], [5.461, 5.319, 9.495], [6.837, 9.348, 11.565], [8.094, 3.325, 9.783], [7.749, 9.172, 12.936], [7.074, 5.351, 5.148], [8.817, 5.601, 8.72], [1.457, 3.682, 12.03], [9.993, 3.36, 5.911], [0.308, 4.597, 9.925], [7.229, 1.267, 11.125], [3.708, 4.437, 5.623], [0.652, 10.037, 9.445], [3.584, 1.677, 6.232], [1.122, 8.558, 12.067], [7.146, 3.866, 5.817], [3.251, 4.085, 10.183], [3.956, 9.764, 10.44], [8.602, 9.983, 9.767], [2.652, 10.332, 15.147], [5.812, 2.971, 5.587], [2.518, 5.352, 18.339], [0.604, 6.754, 23.799], [7.607, 6.754, 23.792], [4.107, 0.135, 22.321], [5.856, 2.8, 23.422], [7.606, 0.137, 22.323], [5.856, 4.27, 22.029], [9.358, 6.799, 21.836], [9.355, 2.799, 23.428], [10.123, 2.705, 14.772], [3.719, 9.787, 18.324], [7.63, 2.882, 19.995], [0.56, 4.581, 18.063], [5.857, 6.798, 21.836], [9.357, 4.27, 22.037], [5.325, 3.694, 14.065], [9.109, 0.614, 18.098], [4.205, 5.641, 20.24], [7.828, 9.62, 18.505], [7.607, 5.385, 22.318], [7.602, 3.947, 23.849], [0.604, 6.07, 19.955], [0.606, 5.387, 22.324], [8.569, 3.486, 13.826], [5.717, 0.19, 18.235], [7.095, 9.067, 16.787], [7.659, 4.2, 18.498], [2.241, 1.753, 19.774], [4.023, 2.756, 19.418], [2.98, 9.804, 13.654], [2.353, 1.55, 21.839], [2.355, 9.523, 22.038], [9.433, 1.802, 19.736], [0.71, 3.079, 19.688], [9.588, 8.41, 18.393], [0.604, 0.137, 22.324], [5.858, 1.547, 21.838], [5.854, 6.752, 19.719], [2.352, 6.801, 21.84], [2.163, 8.276, 18.27], [4.106, 5.386, 22.32], [4.029, 3.615, 15.63], [4.108, 6.752, 23.794], [9.575, 7.663, 15.047], [9.355, 9.522, 22.032], [4.107, 3.945, 23.847], [3.979, 0.294, 20.159], [5.857, 9.519, 22.032], [5.83, 1.682, 19.621], [7.588, 0.372, 20.187], [7.631, 5.537, 20.176], [0.606, 1.505, 23.799], [1.522, 3.164, 17.024], [9.203, 6.925, 19.685], [2.356, 2.799, 23.424], [9.176, 5.707, 18.093], [7.605, 9.196, 23.849], [0.603, 9.197, 23.85], [6.08, 5.636, 18.016], [5.814, 5.525, 14.659], [2.59, 6.822, 19.622], [2.355, 8.05, 23.426], [4.107, 9.194, 23.848], [0.606, 3.947, 23.852], [9.36, 3.19, 17.99], [7.606, 1.504, 23.798], [4.42, 8.063, 19.288], [4.105, 1.503, 23.793], [2.356, 4.272, 22.035], [9.355, 1.55, 21.842], [5.856, 8.048, 23.422], [9.355, 8.048, 23.422], [6.117, 0.637, 15.619], [3.889, 10.088, 16.2], [6.68, 9.321, 14.154], [2.03, 1.326, 14.847], [4.298, 4.146, 17.719], [8.162, 7.553, 12.951], [4.087, 0.4, 12.185], [7.424, 8.062, 19.753], [0.731, 10.354, 12.92], [2.255, 0.649, 18.118], [7.075, 2.807, 14.964], [0.254, 1.311, 16.57], [6.975, 7.177, 15.419], [0.485, 7.786, 16.718], [6.188, 2.901, 17.919], [1.255, 9.579, 15.624], [0.842, 5.652, 16.319], [0.54, 0.542, 20.26], [1.806, 3.905, 14.822], [8.697, 5.394, 14.306]]}, "structure_after_r2SCAN": {"cell_angstrom": [10.5, 10.5, 29.0], "elements": "Si Si Si Si O Si O O O O O O O O Si O Si O O O O Si Si O Si O Si Si O Si O Si O O Si O O Si Si O Si O O O Si O Si O O O O O O O O Si O O O Si O O O O O O Si O O O Si O O O O Hf Hf Hf O O Hf O Hf O Hf O O Hf O O Hf Hf O O Hf Hf O O Hf Hf O O O O Hf O O Hf O Hf O O Hf O O O O O O O Hf O O O O Hf Hf O O O O O Hf Hf O O O O O O O O Hf Hf La O O O Sm O Sm O Sm O O La La Sm O O O O La O", "tags": "10110101010010101001100110010000001010010001110011011111001011010101111012222222211112211112212111111122111221212121221211121121221112221212222211111111111111111111", "positions_angstrom": [[6.986, 2.879, 10.885], [0.029, 0.477, 6.139], [9.21, 6.776, 13.653], [1.415, 0.969, 9.809], [0.359, 4.674, 5.5], [0.181, 3.432, 11.006], [9.82, 3.483, 7.522], [0.237, 2.027, 10.209], [0.684, 6.24, 7.71], [6.859, 3.628, 12.32], [0.181, 1.954, 5.488], [3.672, 9.9, 7.792], [0.086, 7.118, 10.157], [10.15, 7.222, 5.511], [4.642, 3.932, 9.395], [7.643, 7.976, 5.589], [10.369, 5.938, 9.08], [6.54, 6.491, 7.387], [8.519, 3.264, 5.219], [5.841, 10.465, 9.3], [8.877, 10.172, 13.038], [5.299, 6.483, 8.399], [2.772, 0.63, 7.19], [3.768, 4.458, 12.791], [7.097, 10.412, 10.316], [7.267, 3.893, 7.442], [9.726, 9.904, 8.66], [2.748, 4.693, 11.574], [4.418, 3.445, 7.891], [9.18, 8.419, 6.016], [9.658, 9.838, 5.34], [4.358, 3.107, 6.32], [4.987, 6.878, 5.308], [2.139, 1.494, 8.418], [0.85, 7.107, 11.608], [1.559, 10.446, 6.348], [4.981, 1.608, 13.644], [0.732, 6.16, 6.08], [6.57, 6.749, 5.799], [5.274, 7.98, 8.943], [3.713, 6.039, 5.971], [9.44, 8.628, 7.635], [3.912, 6.239, 7.575], [5.488, 2.852, 10.233], [4.557, 9.413, 9.084], [2.224, 6.225, 11.51], [8.556, 4.02, 8.396], [9.779, 0.637, 7.584], [9.474, 3.343, 12.03], [-0.038, 6.284, 12.752], [2.232, 6.563, 5.578], [2.197, 0.878, 11.226], [5.467, 5.331, 9.501], [6.697, 9.414, 11.538], [8.094, 3.338, 9.781], [7.628, 9.174, 12.9], [7.074, 5.351, 5.148], [8.817, 5.601, 8.72], [1.485, 3.711, 11.99], [9.993, 3.36, 5.911], [0.318, 4.589, 9.889], [7.272, 1.307, 11.107], [3.708, 4.437, 5.623], [0.61, 10.054, 9.5], [3.584, 1.677, 6.232], [0.955, 8.577, 12.136], [7.146, 3.866, 5.817], [3.23, 4.166, 10.13], [3.677, 9.378, 10.378], [8.484, 9.976, 9.658], [2.591, 10.353, 15.016], [5.812, 2.971, 5.587], [2.424, 5.651, 18.097], [0.545, 7.032, 23.629], [7.548, 7.031, 23.622], [4.048, 0.412, 22.152], [5.797, 3.077, 23.252], [7.548, 0.414, 22.153], [5.798, 4.548, 21.859], [9.3, 7.076, 21.666], [9.297, 3.076, 23.259], [10.062, 2.705, 14.698], [3.655, 10.0, 18.208], [7.57, 3.142, 19.856], [0.533, 4.714, 17.871], [5.799, 7.075, 21.666], [9.298, 4.548, 21.868], [5.239, 3.646, 13.998], [8.96, 0.843, 17.902], [4.161, 5.89, 20.061], [7.734, 9.826, 18.396], [7.548, 5.662, 22.149], [7.544, 4.224, 23.679], [0.557, 6.311, 19.829], [0.548, 5.664, 22.155], [8.507, 3.501, 13.778], [5.683, 0.44, 18.076], [6.943, 9.101, 16.755], [7.641, 4.44, 18.35], [2.21, 2.032, 19.595], [3.973, 3.027, 19.188], [2.984, 9.706, 13.605], [2.294, 1.828, 21.669], [2.296, 9.8, 21.868], [9.356, 2.023, 19.569], [0.658, 3.325, 19.553], [9.515, 8.662, 18.276], [0.546, 0.414, 22.155], [5.799, 1.825, 21.669], [5.813, 7.008, 19.558], [2.294, 7.079, 21.671], [2.105, 8.532, 18.182], [4.048, 5.663, 22.15], [3.861, 3.375, 15.426], [4.049, 7.029, 23.625], [9.363, 7.687, 14.972], [9.297, 9.799, 21.863], [4.048, 4.222, 23.677], [3.937, 0.57, 20.0], [5.798, 9.797, 21.862], [5.762, 1.964, 19.44], [7.538, 0.629, 20.034], [7.598, 5.781, 20.008], [0.547, 1.782, 23.63], [1.498, 3.252, 16.938], [9.164, 7.161, 19.534], [2.297, 3.076, 23.255], [9.191, 5.962, 17.903], [7.546, 9.473, 23.68], [0.544, 9.474, 23.68], [6.143, 5.97, 17.824], [5.564, 5.342, 15.114], [2.534, 7.042, 19.466], [2.296, 8.327, 23.256], [4.048, 9.471, 23.679], [0.548, 4.225, 23.682], [9.309, 3.4, 17.865], [7.548, 1.782, 23.628], [4.389, 8.301, 19.123], [4.047, 1.78, 23.624], [2.298, 4.549, 21.866], [9.297, 1.828, 21.672], [5.798, 8.325, 23.252], [9.296, 8.326, 23.252], [6.055, 0.66, 15.517], [3.806, 10.205, 16.107], [6.509, 9.27, 14.078], [1.939, 1.313, 14.629], [4.304, 4.427, 17.323], [8.074, 7.582, 12.79], [4.258, 0.098, 12.089], [7.385, 8.308, 19.682], [0.626, 10.531, 12.823], [2.195, 0.848, 17.994], [7.016, 2.795, 14.873], [0.261, 1.334, 16.513], [6.82, 7.148, 15.51], [0.398, 7.814, 16.605], [6.169, 3.178, 17.767], [1.185, 9.643, 15.521], [0.764, 5.636, 16.038], [0.468, 0.795, 20.075], [1.707, 3.89, 14.647], [8.477, 5.424, 14.216]]}, "notes_on_the_results": {"known_limit": "Where our DFT code holds a lanthanide's 4f shell in the core, it uses pslibrary's PAW files with an added f projector. That projector was set by agreement with VASP, so a repeat in VASP isn't wholly independent. "}, "run_times": ["melt and quench of 2 cells with the learned potential PET-MAD, 64 runs (164 atoms): 2,513 to 6,662 s each on 4 vCPUs (AMD EPYC, Intel Xeon).", "r²SCAN relaxation in our DFT code, 128 runs (164 atoms): 166 to 1,082 s each on 16 vCPUs (AMD EPYC, Intel Xeon).", "HSE06 single point in our DFT code, 4 runs (164 atoms): 564 to 1,004 s each on 16 vCPUs (AMD EPYC, Intel Xeon)."]}